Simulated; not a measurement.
{"formula": "Y2RhGe2", "space_group": "P4/mbm", "property": "orbital make-up of the electronic states", "method": {"name": "r²SCAN, with Löwdin's projections of the states", "program": "our DFT code", "known_error": "In our tests on 61 crystals, our DFT code and VASP agreed within 0.05 eV on a centre and 1 point on a share nine times in ten, but another choice of orbitals often changes a share by 10 to 60% of itself, and typically moves a centre by 0.1 eV, or by 0.3 for an early metal's d and 0.7 for a metal's p."}, "notes": ["Our DFT code projects the states on free atoms' orbitals, made orthogonal by Löwdin's method, and our own script averages over energy, so counts and shares are approximate.", "A shell's centre is the mean energy of the middle 80% of its filled states, over all its element's atoms, and its marks are the means around their 10% and 90% points. Its count includes its share of the bonds, so a formally empty shell has one too.", "Energies are from the Fermi level, and states are counted down to −12 eV, or −17 for Y 4d, Ge 4s and Ge 4p. A shell may have gaps between its marks, so its centre is a mean and needn't be a level. Weight in a distant band can pull a mark far out, and the centre too.", "Densities of states are of both spins, and are converged to about 5%, except beside narrow peaks and in dips. Those at the Fermi level are averaged over about 0.1 eV, so beside a steep edge they take in its tail.", "The rest of the states lies in shells that aren't named, such as most elements' outer s, or in no orbital, as between the atoms. Most metals' empty p shells aren't projected on, so their neighbours' counts and shares take in part of that weight.", "The d shell of Y is wide enough to take in part of the neighbours' states, so its weight in the filled states and at the Fermi level can be too high."], "structure": {"cell": {"a": 6.726, "c": 4.413}, "sites": [["Y", "4g", 0.174, 0.674, 0], ["Rh", "2b", 0, 0, 0.5], ["Ge", "4h", 0.364, 0.864, 0.5]], "relaxed_in": "r²SCAN", "starting_structure": "a calculated one from the Alexandria database"}, "values": {"filled_shells": {"Y 4d": {"electrons_per_atom": 2.1, "centre_eV": -2.35, "lower_mark_eV": -7.3, "upper_mark_eV": -0.3}, "Rh 4d": {"electrons_per_atom": 8.3, "centre_eV": -2.35, "lower_mark_eV": -3.8, "upper_mark_eV": -1.2}, "Ge 4s": {"electrons_per_atom": 1.3, "centre_eV": -8.96, "lower_mark_eV": -10.4, "upper_mark_eV": -5.9}, "Ge 4p": {"electrons_per_atom": 2.9, "centre_eV": -2.91, "lower_mark_eV": -5.4, "upper_mark_eV": -1.2}}, "states_at_the_fermi_level_per_eV_per_atom": 0.44, "mean_states_per_eV_per_atom_in_ranges_from_the_fermi_level": {"−1.5 to 0 eV": 0.56, "−0.3 to 0 eV": 0.46, "0 to 0.3 eV": 0.45, "0 to 1.5 eV": 0.4}, "shares_at_the_fermi_level_percent": {"Y 4d": 59, "Rh 4d": 17, "Ge 4p": 13, "Ge 4s": 1, "the rest": 10}, "states_at_the_fermi_level_per_eV_per_atom_of_its_element": {"Y 4d": 0.65, "Rh 4d": 0.37, "Ge 4s": 0.013, "Ge 4p": 0.15}}, "ground_state": {"method": "r²SCAN", "program": "our DFT code", "energy_above_hull_meV_per_atom": 47, "magnetic_order": "none"}, "notes_on_the_results": {"notes": ["Within 1.5 eV of the Fermi level the density of states, per eV and atom and averaged over about 0.1 eV, is highest (1.11) at −1.40 eV. Within 1.5 eV of the Fermi level it is lowest (0.16) at +1.30 eV.", "The remaining notes are on the crystal's structure and ground state.", "The crystal lies 47 meV per atom above another structure of this formula, one built by analogy with a form of Ho₂RhGe₂, in space group C2/m."]}, "run_times": {"this_property": ["Our DFT code, r²SCAN single point with density of states (10 atoms, 288 k-points, 1,500-point k-mesh for the density of states): 19 s on 16 vCPUs (AMD EPYC)."]}}